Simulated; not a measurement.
{"step": "SiHCl3* → SiHCl2* + Cl*", "covered_by": "F*, 24 in the cell, or 15.7 a nm²", "face": "TaSi₂(10-12)", "about": "Part of a network of reactions for the thermal atomic layer deposition of TaSi2 on itself. The slab was cut from the crystal at rev-vdW-DF2's lattice (a = 4.800, c = 6.586 Å), and is 7.6 Å thick, with its lowest 52% of atoms held and Si outermost. In rev-vdW-DF2 it had the lowest surface energy of 24 endings of 6 low-index faces that aren't polar, each in its smallest cell, at chemical potentials midway between those of the film's equilibria with its two neighbouring solids. In rev-vdW-DF2's tests of this slab with Cl, CO and an adatom, a finer k-mesh than the energies' moved an energy of adsorption by up to 0.009 eV (0.6%), a wider cell (where the site was the same) by 0.01 eV (0.7%), and more held layers by 0.06 eV (3.8%), where the percentages are of those energies' mean size.", "method": "Plane-wave PAW DFT in our DFT code. rev-vdW-DF2 made the structures and vibrations, from starts that learned potentials proposed, and r²SCAN+rVV10, optB88-vdW and RPBE are single points on those structures. optB88-vdW is close kin to rev-vdW-DF2, so their agreement shows little. RPBE has no dispersion, so it binds large fragments too weakly, to the slab and to each other. A star marks what is adsorbed. Energies are electronic, with no zero-point energy unless they say so. PET-MAD ran with D3 dispersion. The slab is Ta27Si60, with its lowest 45 atoms held, in a cell of 1.53 nm² by 25 Å, with a dipole correction. Its k-mesh is 2×2 shifted for structures and 3×3 shifted for energies, which are extrapolated from a Gaussian smearing of 0.2 eV. Each energy had a search for lower electronic states. rev-vdW-DF2's also tested for a magnet, and the other methods have spin only where it found one. In a bond or a structure the slab's atoms are marked (s) and the layer's (l), and z is from the slab's highest atom under the layer alone. Atoms count as bonded within 1.22 times the sum of their covalent radii plus 0.1 Å, and hollows of different stacking aren't told apart. Wavenumbers are with the slab held still, so by the reduced mass the stretch of a bond to one of its atoms is too low, by up to about half where that atom is much the lighter. The layer is held still too, so the stretch of a heavy atom's bond to one of its light atoms can be several times too low. The layer's copies are spectators, and whatever the equation names is added to them. Every structure has that same count, which stay whole on the slab but are arranged anew, and its energy is taken against the layer alone, as its own search arranged it, which needn't be the lowest way. What is added can squeeze the spectators into the rest of a small cell, which can cost more than on a wide face at this coverage. Only a metal atom that is added, bare or in a complex, may bond to spectators, and not if one of its ligands is their like. Any other bond to one counts as another species, and so as another step. Whether such a layer would form, or last at a process's temperature, isn't tested here. Each reactant and product is at its lowest found, in a cell of its own with the whole layer. But SiHCl3* was sought by landing the free molecule, so a lower form may lie behind a barrier. A path may pass through such a form, and the values still count from the given one.", "the_layer_alone_in_rev-vdW-DF2": {"copies_by_their_bonds": {"F to 1 Si": 12, "F to 1 Si and 1 Ta": 11, "F to 2 Si": 1}, "it_rebuilds_the_face": "It moves atoms of the slab by up to about 1.8 Å."}, "search": "The learned potential PET-MAD began 18 scans and 40 guesses with the bonds half made, tried tops in 112 further arrangements of the spectators, and refined the lowest. DFT tried 1 of its lowest paths, and a lower one may exist. Moves between sites, of the spectators too, are taken to be faster than the step.", "known_errors": ["Against 15 barriers of small molecules on Ru, Rh, Ir and NiAl, derived from measurements (three are those of functionals that match molecular beams, one of them RPBE), the mean absolute error was 0.41 eV (46% of the mean size) in rev-vdW-DF2, 0.50 (55%) in r²SCAN+rVV10, 0.35 (39%) in optB88-vdW and 0.16 (18%) in RPBE. On average rev-vdW-DF2 put the 7 from the gas 0.56 eV (77%) too low, the 5 splittings on the surface 0.29 eV (31%) too low and the 3 recombinations 0.28 eV (22%) too high. In rev-vdW-DF2, 29 differences between them of over 0.2 eV (0.87 on average) were 58% off, and 86% had the right sign. So rev-vdW-DF2 missed our pass mark (0.2 eV and 25%, with differences under 50% off and 85% right in sign). RPBE met it. Trends between faces are barely tested. No measured case had a halogen, a precursor or a large ligand, or was on Mo or a silicide.", "That check is of clean faces. Among spectators only two values were checked, water's binding among O on Ru and CO's barrier to burning among O on Rh (with 0.44 of a layer, against the measured 0.5), and the mean absolute error was 0.18 eV (20% of the mean size) in rev-vdW-DF2, 0.33 (37%) in r²SCAN+rVV10, 0.18 (21%) in optB88-vdW and 0.27 (30%) in RPBE. These are too few for a pass.", "A lower arrangement may exist. A fragment that is no step's reactant has seldom had such a start.", "Of 161 random states and tops on covered faces, a search twice as long from another seed found one lower by over 0.1 eV for 29 (18%), by 1.12 eV at most, and only a higher one for 25. It found one for 1 of the 2 that had none.", "In 14 random cases with no spin in the narrower cells, VASP's r²SCAN+rVV10 gave the saddles' heights over their two ends within 0.008 eV of this program's on average (1.0% of their mean size), and 0.04 eV at worst."], "outcome": "The top is a saddle that was converged on DFT's forces, with a negative curvature along its mode. DFT relaxations from its two sides gave the structures before and after it. Those could stop at 0.05 eV/Å, so either may be a shelf and no true minimum.", "top_above_the_free_molecule_eV": {"covered": {"optB88-vdW": 1.56, "RPBE": 3.2, "signs": "agree"}, "clean": {"r²SCAN+rVV10": 0.13, "optB88-vdW": 0.03, "RPBE": 0.86}}, "top_above_the_products_eV": {"covered": {"r²SCAN+rVV10": 1.4, "optB88-vdW": 1.55, "RPBE": 1.31}, "clean": {"r²SCAN+rVV10": 1.61, "optB88-vdW": 1.37, "RPBE": 1.14}}, "rise_of_the_top_from_the_clean_face_eV": {"r²SCAN+rVV10": 1.61, "optB88-vdW": 1.53, "RPBE": 2.34, "signs": "agree"}, "rates": {"about": "By transition-state theory, at kT/h over the highest in free energy of the top and the two sides, with no tunnelling, diffusion or count of equivalent paths. Where two fragments meet, a constant is per site, and is to be multiplied by both coverages. The adsorbate's atoms vibrate harmonically on a rigid slab, with imaginary modes and those under 50 cm⁻¹ raised to that, which understates the entropy of what is loosely bound. They leave out the layer's own vibrations and the entropy of its arrangements. The reactants apart have no energy here, so no rise to them is counted.", "°C": [200, 300, 400], "backward": {"rev-vdW-DF2_zero_point_change_to_the_top_eV": -0.08, "rev-vdW-DF2_prefactor_over_the_top_at_300_°C_per_s": "1.3e+13", "log10_rate_constant_per_s": {"rev-vdW-DF2": [0.0, 2.4, 4.0], "r²SCAN+rVV10": [-1.0, 1.5, 3.3], "optB88-vdW": [-2.6, 0.2, 2.1], "RPBE": [0.0, 2.3, 3.9], "range": [2.6, 2.2, 1.9], "range_without_RPBE": [2.6, 2.2, 1.9]}}}, "in_rev-vdW-DF2": {"apart": {"Cl*": "Cl to 1 Si", "SiHCl2*": "Si to 1 Si"}, "along_the_path": {"before": {"eV_against_the_top_on_the_structures_mesh": -1.37, "parting_Si2–Cl4_Å": 2.05, "bonded": "no bond to the slab"}, "top": {"eV_against_the_top_on_the_structures_mesh": 0.0, "parting_Si2–Cl4_Å": 2.71, "bonded": "H to 1 Si; Cl to 1 Si"}, "after": {"eV_against_the_top_on_the_structures_mesh": -0.17, "parting_Si2–Cl4_Å": 3.43, "bonded": "H to 1 Si; Cl to 1 Si"}}, "at_the_top": {"bonds_to_the_slab_Å": {"H3–Si(s)": [1.73], "Cl4–Si(s)": [2.23]}, "own_bonds_Å": {"Cl1–Si2": 2.07, "Si2–H3": 1.67, "Si2–Cl4": 2.71, "Si2–Cl5": 2.06}, "bader_charge_e": -0.58, "bader_charges_e": {"Cl1": -0.67, "Si2": 1.93, "H3": -0.56, "Cl4": -0.61, "Cl5": -0.68}, "work_function_eV": {"the_layer_alone": 6.37, "with_it": 5.88}, "wavenumbers_cm-1": "81i 31 53 58 73 88 153 180 202 213 461 533 687 985 1203", "to_the_nearest_spectators_Å": ["H3–F(l) 2.55", "Cl4–F(l) 2.81", "Cl4–F(l) 2.88"], "structure_Å": "Cl1 0.00 0.00 3.34; Si2 0.89 -1.18 1.89; H3 0.36 -0.53 0.44; Cl4 0.86 -3.52 0.52; Cl5 2.92 -0.81 1.94; Si(s) -1.02 -0.41 -0.59; Si(s) 1.77 -3.77 -1.50; F(l) 2.03 -0.19 -1.45; F(l) 3.33 -3.41 -0.82; F(l) -1.19 -3.70 -1.50"}}, "notes": ["In rev-vdW-DF2 the reactant's state has a rearranged layer and slab, which by themselves lie 0.60 eV below those against which the top is taken. The path wasn't joined to it, so no energy or rate is taken from that state.", "Past the top further bonds part, to give SiCl2* + Cl* + H*, so the path doesn't end at the equation's products.", "The two faces' tops are bound in unlike ways, so their difference includes a change of path."], "doubts": ["Some of these results are doubtful; see the notes after them."], "notes_on_the_results": {"doubts": ["Cl*, with the layer, moves an atom of the slab by about 1.98 Å, so it doesn't simply lie on the face as that was cut.", "SiHCl2*, with the layer, moves an atom of the slab by about 1.87 Å, so it doesn't simply lie on the face as that was cut.", "In rev-vdW-DF2 1 of 5 starts of SiHCl2* on the clean face didn't stay as they were. The lowest of those became SiCl* + Cl* + H*, 0.55 eV below the given state, which may be short-lived.", "The top, with the layer, moves an atom of the slab by about 1.75 Å, so it doesn't simply lie on the face as that was cut."]}, "run_times": ["a search for a fragment's layers with the learned potential PET-MAD (123 atoms): 4,101 s on 16 vCPUs (AMD EPYC).", "anneals by molecular dynamics, and relaxations with a learned potential, and not DFT (111 atoms): 147 s on one shared H100.", "relaxations with a learned potential, and not DFT (111 atoms): 2 s on one shared H100.", "rev-vdW-DF2 relaxation of a slab in our DFT code, 5 runs (111 atoms): 88 to 268 s each on 16 vCPUs (AMD EPYC, Intel Xeon).", "rev-vdW-DF2 single point on a slab in our DFT code, with a search for lower electronic states, 4 runs (111 to 116 atoms): 29 to 1,240 s each on 16 vCPUs (AMD EPYC, Intel Xeon).", "a search for a fragment's poses with the learned potential PET-MAD (92 atoms): 491 s on 16 vCPUs (AMD EPYC).", "a search for a step's saddles with the learned potential PET-MAD, 2 runs (92 to 116 atoms): 2,087 to 4,410 s each on 16 vCPUs (AMD EPYC, Intel Xeon).", "a search for a fragment's poses among spectators with the learned potential PET-MAD (116 atoms): 1,100 s on 16 vCPUs (AMD EPYC).", "rev-vdW-DF2 search for a saddle and its ends in our DFT code, with the learned potential PET-MAD choosing the steps (116 atoms): 804 s on 16 vCPUs (AMD EPYC).", "r²SCAN+rVV10 single point on a slab in our DFT code, with a search for lower electronic states, 2 runs (111 to 116 atoms): 518 to 956 s each on 16 vCPUs (Intel Xeon).", "optB88-vdW single point on a slab in our DFT code, with a search for lower electronic states, 2 runs (111 to 116 atoms): 70 to 138 s each on 16 vCPUs (AMD EPYC, Intel Xeon).", "RPBE single point on a slab in our DFT code, with a search for lower electronic states, 2 runs (111 to 116 atoms): 65 to 137 s each on 16 vCPUs (AMD EPYC, Intel Xeon).", "rev-vdW-DF2 force constants of an adsorbate by finite differences in our DFT code (116 atoms): 719 s on 16 vCPUs (AMD EPYC)."]}